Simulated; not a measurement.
{"formula": "Ti2ZnAl", "space_group": "P4/mmm", "property": "magnetic ground state among collinear orders", "method": {"name": "r²SCAN", "program": "dft", "known_error": "On metals with no moment on V to Ni or in an f shell in our tests, it told rightly whether a magnet has a net moment or is an antiferromagnet in 4 of 7, gave moments to 7 of 18 that have no magnetic order, and made weak magnets' moments several times too large. Its competing phases and elements may have used any of our builds. Put on one zero, their energies agreed within 0.13 meV per atom in nine of ten, but about one magnetic run in fifty ended in another state."}, "notes": ["The moments are spins alone, and a site's is that within a sphere whose radius is about 0.4 of its atom's shortest bond.", "r²SCAN can give a metal moments that are too large, or that the real one lacks, and can choose the wrong order."], "caution": "Some of these results are doubtful; see the notes after them.", "values": {"magnetic_order": "antiferromagnetic", "kind_of_order_is_decided_in_this_method": true, "net_moment_μB_per_formula_unit": 0.0, "site_moments_μB": {"Ti": [0.86, -0.86]}, "list_of_orders": [{"order": "the ground state's order (spins opposed in none of the Ti–Ti pairs at 2.78 Å, none at 3.93 Å and all at 4.09 Å)", "energy_meV_per_magnetic_atom": -19.5}, {"order": "spins opposed in half of the Ti–Ti pairs at 2.78 Å, half at 3.93 Å and all at 4.09 Å", "energy_meV_per_magnetic_atom": -6.7}, {"order": "parallel spins", "energy_meV_per_magnetic_atom": 0}, {"order": "spins opposed in half of the Ti–Ti pairs at 2.78 Å, half at 3.93 Å and none at 4.09 Å (0.6 μB on Ti)", "energy_meV_per_magnetic_atom": 2.9}, {"order": "spins opposed in all of the Ti–Ti pairs at 2.78 Å, none at 3.93 Å and none at 4.09 Å (0.2 μB on Ti)", "energy_meV_per_magnetic_atom": 54}]}, "structure": {"cell": {"a": 3.904, "c": 4.15}, "sites": [["Ti", "2e", 0, 0.5, 0.5], ["Zn", "1a", 0, 0, 0], ["Al", "1c", 0.5, 0.5, 0]], "relaxed_in": "r²SCAN", "starting_structure": "a calculated one from the Alexandria database"}, "ground_state": {"method": "r²SCAN", "program": "dft", "energy_above_hull_meV_per_atom": 0}, "notes_on_the_results": {"notes": ["By their coarse meshes of k-points, the list's energies can be several meV off.", "Spins are parallel out to 3.90 Å, and opposed in all of the Ti–Ti pairs at 4.15 Å and in all at 4.98 Å. The spins form alternating (001) layers, 4.2 Å apart.", "This is the lowest state found from ten collinear starts. The list's distances and energies, per Ti, are from rougher runs with fewer k-points, on the structure relaxed from parallel spins. With the two compared states relaxed and with the full k-points, this state lies 22 meV per Ti below parallel spins. The list leaves out further states, from +5.4 up."]}}